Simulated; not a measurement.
{"formula": "LaY2ScSe6", "space_group": "R3", "property": "Seebeck coefficient against doping and temperature", "of": {"carriers": "electrons"}, "method": {"name": "Boltzmann equation at a constant relaxation time, on HSE06's bands with spin–orbit coupling, as our own script fitted them to its levels and r²SCAN's", "program": "The DFT code and BoltzTraP2 26.3.1", "known_error": "In our only tests with gaps over 1 eV in r²SCAN, on three oxides and TiCoSb, whose gaps reach 2.2 eV, it fell short of all 14 measured coefficients, typically by a third."}, "notes": ["BoltzTraP2 interpolated the bands from 164 k-points that symmetry leaves distinct, and misses further points near the edges by about 1 meV.", "Each mass is that of one parabolic band with as many electrons and the same conductivity or Seebeck coefficient.", "The values without an axis are for grains of all orientations side by side.", "While one sign of carrier conducts, the coefficient depends on how the relaxation time changes with energy, and not on its length. The second set of values has scattering in proportion to the density of states, which in doped crystals missed measurements by more, nearly always falling short, and sometimes had the wrong sign.", "Doping only moves the Fermi level in the static crystal's bands, which is crude at 10²¹ per cm³. Phonon drag and polarons are left out, and whether the crystal can be so doped or so heated isn't calculated.", "The remaining notes are on the crystal's structure and ground state.", "The gap in r²SCAN+rVV10 is typically 20 to 30% too narrow, by our tests."], "caution": "Some of these results are doubtful; see the notes after them.", "values": {"net_doping_per_cm3": [1e+18, 1e+19, 1e+20, 1e+21], "seebeck_coefficient_microvolt_per_K": {"300 K": [-667, -469, -275, -106], "600 K": [-752, -554, -356, -167], "900 K": [-790, -592, -393, -198]}, "seebeck_coefficient_with_scattering_by_density_of_states_microvolt_per_K": {"300 K": [-601, -403, -214, -68], "600 K": [-704, -506, -311, -134], "900 K": [-764, -566, -368, -183]}, "seebeck_coefficient_by_axis_microvolt_per_K": {"a": {"300 K": [-671, -473, -279, -107], "600 K": [-753, -554, -357, -166], "900 K": [-789, -590, -392, -196]}, "c": {"300 K": [-652, -454, -260, -100], "600 K": [-749, -551, -354, -171], "900 K": [-795, -597, -399, -207]}}, "conductivity_over_relaxation_time_1e18_per_ohm_m_s": {"300 K": [0.022, 0.22, 2.1, 18], "600 K": [0.017, 0.17, 1.7, 15], "900 K": [0.014, 0.14, 1.4, 13]}, "conductivity_over_relaxation_time_by_axis_1e18_per_ohm_m_s": {"a": {"300 K": [0.026, 0.26, 2.6, 22], "600 K": [0.021, 0.21, 2.1, 19], "900 K": [0.018, 0.17, 1.7, 16]}, "c": {"300 K": [0.013, 0.13, 1.2, 9.1], "600 K": [0.0092, 0.091, 0.9, 7.9], "900 K": [0.0077, 0.077, 0.77, 7.2]}}, "fermi_level_above_the_conduction_band_bottom_eV": {"300 K": [-0.14, -0.08, -0.01, 0.07], "600 K": [-0.34, -0.22, -0.09, 0.05], "900 K": [-0.55, -0.37, -0.19, 0.0]}, "conductivity_mass_in_electron_masses": {"300 K": [1.3, 1.3, 1.3, 1.6], "600 K": [1.7, 1.7, 1.7, 1.9], "900 K": [2.0, 2.0, 2.0, 2.1]}, "seebeck_mass_in_electron_masses": {"300 K": [3.8, 3.8, 3.9, 3.8], "600 K": [3.7, 3.7, 3.7, 3.6], "900 K": [3.3, 3.3, 3.3, 3.1]}, "highest_power_factor_over_relaxation_time_1e10_W_per_m_K2_s": {"300 K": 22, "600 K": 42, "900 K": 51}, "doping_at_that_power_factor_per_cm3": {"300 K": 5e+20, "600 K": 9e+20, "900 K": 1e+21}, "seebeck_coefficient_at_that_power_factor_microvolt_per_K": {"300 K": -154, "600 K": -173, "900 K": -198}, "gap_of_these_bands_eV": 2.6}, "structure": {"cell": {"a": 7.167, "c": 19.195}, "sites": [["La", "3a", 0, 0, 0], ["Y", "3a", 0, 0, 0.2009], ["Y", "3a", 0, 0, 0.7089], ["Sc", "3a", 0, 0, 0.5116], ["Se", "9b", 0.0081, 0.3584, 0.7744], ["Se", "9b", 0.055, 0.6898, 0.2715]], "relaxed_in": "r²SCAN+rVV10", "starting_structure": "a calculated one from the Alexandria database"}, "ground_state": {"method": "r²SCAN+rVV10", "program": "dft", "energy_above_hull_meV_per_atom": 90, "magnetic_order": "none"}, "notes_on_the_results": {"notes": ["The bands are r²SCAN's, corrected by a fit to HSE06's own levels at 34 k-points. Near the edges the fit misses a point that is left out of it by about 4 meV, on average.", "The bands have a gap of 2.60 eV, against a gap of 2.13 eV in r²SCAN with spin–orbit coupling. HSE06 places f bands only roughly, so these results would be unreliable if the narrow f bands of La lay near a band edge, which this calculation doesn't tell.", "Within 0.3 eV of their bottom, the conduction bands have minima at a point near k = (0.6, −0.25, 0.05) (6 valleys) and at a point near k = (0.32, 0.28, 0.48) (6 valleys, 0.11 eV higher). Here k is in the reciprocal axes of the conventional cell. Valleys with a barrier of under 15 meV between them count as one.", "The highest power factor is sought among the dopings of 10¹⁷ to 10²¹ per cm³ that give the coefficient the carriers' own sign, and leave the Fermi level within 0.5 eV of the gap. At 900 K it is still rising at one of those limits."]}, "run_times": {"this_property": ["r²SCAN single point, 2 runs (10 atoms): 13 s (50 k-points) and 26 s (162 k-points) on 4 vCPUs (AMD EPYC).", "r²SCAN single point with band energies, 3 runs (10 atoms, 50 k-points): from 14 s (bands at 15 k-points) to 25 s (bands at 41 k-points) on 4 vCPUs (AMD EPYC), summing to 57 s.", "r²SCAN+SOC single point with band energies, 7 runs (10 atoms, 50 k-points): from 15 s (bands at 4 k-points) to 78 s (bands at 63 k-points) on 16 vCPUs (Intel Xeon), summing to 4.0 min.", "Gaussian-process model of a hybrid's correction to the bands, 3 runs: 3 to 4 s each on 4 vCPUs (Intel Xeon), summing to 10 s.", "HSE06+SOC single point with band energies, 2 runs (10 atoms, 16 k-points, light settings): 5.9 min (bands at 12 k-points) and 12 min (bands at 18 k-points) on 16 vCPUs (Intel Xeon).", "BoltzTraP2, band interpolation and Boltzmann transport (10 atoms, 24 bands, 164 irreducible k-points): 7 s on 4 vCPUs (Intel Xeon).", "BoltzTraP2, band interpolation and search for valleys (10 atoms, 24 bands, 164 irreducible k-points): 3 s on 4 vCPUs (Intel Xeon).", "Together these used 6.0 vCPU-hours."]}}